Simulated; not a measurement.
{"formula": "La2Hf2O7", "space_group": "Fd-3m", "property": "the optical frequencies, with the atoms that move in each", "method": {"name": "lattice dynamics at Γ, starting from the crystal as relaxed in PBEsol", "program": "our DFT code", "run_in": "PBEsol", "as_run": ["Our DFT code calculated the vibrations at Γ by perturbation theory in PBEsol, for the relaxed crystal."], "in_general": "The harmonic frequencies at the zone centre of the primitive cell are calculated in the ground state's own method and magnetic order, for a metal or an insulator. They leave out the longitudinal shift, anharmonicity and the rest of the zone, so they can't show that a crystal is stable. Against 15 or more crystals' measurements, r²SCAN's and HSE06's highest frequency was typically 2 or 3% off, more if soft. Our DFT code gives the force constants, or VASP the forces on displaced atoms, from which our own scripts take them. The scripts impose the crystal's symmetry and the acoustic sum rule, and find the modes."}, "notes": ["Our DFT code calculated the vibrations at Γ by perturbation theory in PBEsol, for the relaxed crystal."], "structure": {"origin_choice": 2, "cell": {"a": 10.709}, "sites": [["La", "16c", 0, 0, 0], ["Hf", "16d", 0.5, 0.5, 0.5], ["O", "8a", 0.125, 0.125, 0.125], ["O", "48f", 0.4186, 0.125, 0.125]], "relaxed_in": "PBEsol", "starting_structure": "a calculated one from the Materials Project"}, "values": {"lowest_optical_vibration_at_Γ_in_cm⁻¹": 53, "highest_vibration_at_Γ_without_the_longitudinal_shift_in_cm⁻¹": 747}, "notes_on_the_results": {"notes": ["Optical vibrations at Γ in cm⁻¹, each with the element that has the largest share of its kinetic energy: 53 (×3, 98% La), 84 (×3, 50% Hf), 88 (×2, 57% La), 101 (×3, 95% Hf), 125 (×2, 45% O), 133 (×3, 84% La), 163 (×3, 59% Hf), 201 (96% Hf), 224 (×3, 98% O), 242 (×3, 100% O), 259 (83% La), 274 (×3, 98% O), 287 (×3, 55% O), 299 (×3, 100% O), 313 (×2, 100% O), 313 (×2, 49% O), 347 (85% O), 355 (×3, 92% O), 385 (×3, 100% O), 480 (100% O), 491 (×3, 96% O), 506 (×3, 100% O), 560 (×3, 99% O), 578 (×3, 100% O), 747 (×3, 100% O). In a polar crystal these are the transverse frequencies.", "Each element's frequency in cm⁻¹, if one of its atoms moved in every primitive cell, all in step, with the other atoms held, as a root mean square over sites and directions: La 145, Hf 170 and O 422. The root mean square of all the frequencies at Γ, with the three acoustic ones as zero, is 350 cm⁻¹."]}, "run_times": {"this_calculation": ["Our DFT code, PBEsol DFPT Γ-point phonons with their ground state (22 atoms, 3×3×3 k-mesh): 1.9 min on 16 vCPUs (Intel Xeon)."]}}